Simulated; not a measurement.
{"formula": "PbBi2MgO6", "space_group": "R3", "property": "band gap", "method": {"name": "HSE06, without phonons or spin–orbit coupling, but for the values that name the coupling", "program": "dft", "known_error": "In our tests on 150 semiconductors to which it gave 1 to 4 eV, HSE06 missed the measured gap by 0.3 eV on average, and was up to about 1 eV too narrow in ionic ones."}, "notes": ["HSE06's band edges were sought on its k-mesh, at points where the ground state's bands lie at or near their edges, and where its own levels pointed to a narrower gap. So a place that symmetry doesn't fix is usually taken from those bands, and is only rough.", "The change that spin–orbit coupling makes to the gap is from HSE06 made self-consistent with it.", "Coordinates of k are in the reciprocal axes of the conventional cell."], "values": {"band_gap_eV": 3.34, "gap_type": "indirect", "valence_top_at": "near k = (0.2, −0.05, 1.48)", "conduction_bottom_at": "Γ", "least_direct_gap_eV": 3.69, "least_direct_gap_at": "near k = (0.22, −0.12, 0.02)", "band_gap_with_spin_orbit_eV": 3.32, "least_direct_gap_with_spin_orbit_eV": 3.62}, "structure": {"cell": {"a": 5.811, "c": 14.484}, "sites": [["Pb", "3a", 0, 0, 0], ["Bi", "3a", 0, 0, 0.2159], ["Bi", "3a", 0, 0, 0.7186], ["Mg", "3a", 0, 0, 0.5006], ["O", "9b", 0.0273, 0.6016, 0.7743], ["O", "9b", 0.0371, 0.4333, 0.2715]], "relaxed_in": "r²SCAN", "starting_structure": "a calculated one from the Alexandria database"}, "ground_state": {"method": "r²SCAN", "program": "dft", "energy_above_hull_meV_per_atom": 32, "band_gap_eV": 2.53, "band_gap_with_spin_orbit_eV": 2.5, "magnetic_order": "none"}, "run_times": {"this_property": ["HSE06 single point with band energies, 2 runs (10 atoms, bands at 3 k-points): 11 s (3×3×3 k-mesh) and 25 s (4×4×4 k-mesh) on 16 vCPUs (Intel Xeon).", "HSE06+SOC single point with band energies (10 atoms, 3×3×3 k-mesh, bands at 3 k-points): 55 s on 16 vCPUs (AMD EPYC).", "Together these used 24 vCPU-minutes."]}}